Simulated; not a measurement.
{"material": "A free film of rutile (P4₂/mnm) TiO2 with (110) faces, 6 layers of cations thick, in a 2×1 cell, at its crystal's own lattice, bare, doped with 1 × (2 Lu for Ti and 1 O vacancy) in the cell", "series": ["A free film of rutile (P4₂/mnm) TiO2 with (110) faces, 6 layers of cations thick, in a 2×1 cell, at its crystal's own lattice, bare, doped with 1 × (a dopant's neutral group) in the cell. What changes is the dopant.", "A free film of TiO2, 6 layers of cations thick, with 4 in each, at its crystal's own lattice, doped with 1 × (2 Lu for Ti and 1 O vacancy) in the cell. What changes is the phase and its face."], "method": "Plane-wave PAW DFT in VASP 6.6.1, with static nuclei and a 600 eV cutoff, on a neutral periodic film of Ti22Lu2O47 with 14 Å of vacuum and a dipole correction. It was cut from the crystal's r²SCAN+rVV10 structure (indexed on a cell of 4.584, 4.584 and 2.951 Å at 90.0°, 90.0° and 90.0°), with a face of 5.901 × 6.483 Å at 90.0°. The 4f shell of Lu is held in the core. Energies are on a 2×1 k-mesh that is shifted off Γ. Levels are on a 2×2 one with Γ, which can miss a band's edge, and so are HSE06's energies, as differences from r²SCAN+rVV10's. One-shot HSE06 is HSE06's energy and levels on r²SCAN+rVV10's orbitals, without self-consistency. There is no vibrational energy, substrate or electrode. The cell has 24 cation sites, 4 in each layer, so the dopants aren't dilute. At each depth the learned potential PET-MAD, with an electrostatic term of ours, searched their sites and surroundings, from the undoped film's r²SCAN+rVV10 structure. The dopants stay in the named layers of cations, or for an anion beside them, and anything that only balances their charge may lie about a layer further. The middle is only 2 layers under a face's, so it isn't the bulk. It is both central layers, which dopants may share, so the sign of the vacuum's step there can depend on which the search took. r²SCAN+rVV10 relaxed the lowest few, with every atom free and steps from PET-MAD, and the other functionals' values are single points on the lowest that keeps the phase, or failing that the lowest. For the solution energy the undoped film takes up 2 cations of bixbyite Lu2O3 and gives off 2 cations of rutile TiO2. By our own mark, a doped film keeps its phase if the bonds of the half of its cations that lie furthest from the dopants are, as vectors, within 0.16 Å of the undoped film's on average.", "known_errors": ["r²SCAN+rVV10's segregation energies, against 4 estimated from annealed surfaces (Y in ZrO2 and Al2O3, Ca in MgO and Mg in Al2O3): 143% off on average (our mark is 50%), and 3 are too large in size; 4 of 4 have the right sign. This missed our marks. Their trends across dopants, and the solution energies, are unchecked.", "The crystals' ionisation energies in HSE06, one-shot or self-consistent, against 9 from photoemission on oxides and GaN: 7% off on average (our mark is 10%), and 3 are too large in size; the changes between them are 71% off (mark 50%), and 24 of 27 go the right way. This missed our marks.", "A search with twice the effort, from another seed, found a lower form, by over 0.05 eV a cell, in 3 of 35 of the dopants' depths that keep their phase. The largest gain was 1.05 eV a cell, or 70% of their mean solution energy.", "In PBEsol, Quantum ESPRESSO's energies for each area differ from VASP's by 1.1% on average, in 82 of our bare films.", "On average over the 83 of our bare TiO2 films that had both, one-shot HSE06 differs from self-consistent HSE06 by 1.2% in the energy for each area, -0.04 eV (-0.4%) in the ionisation energy and +0.40 eV (+10.1%) in the gap.", "All these functionals put the anatase, brookite and α-PbO₂-type crystals under rutile, but calorimetry has the first two 27 and 7 meV per cation over it (Ranade et al., 2002), so comparisons of TiO2's phases are biased against rutile.", "A dopant's own empty level may be further off. One-shot gaps are wider than self-consistent ones by 10% in TiO2, 32% in CeO2, and within 5% of them in our other compounds that had both.", "A doped film often has several nearly tied forms, and which is lowest can change the vacuum's step by 1 eV, or as much as its whole size."], "doubts": ["Some of these results are doubtful; see the notes after them."], "thickness_at_the_crystal's_density_nm": 1.94, "segregation_energy_eV_per_Lu": {"about": "The film's energy with the dopants there, over that with them in its middle.", "in the top layer": {"r²SCAN+rVV10": -0.471, "r²SCAN": -0.374, "PBEsol": -0.276, "LDA": -0.425, "one-shot HSE06": -0.336, "methods_agree_on_the_sign": "yes"}, "in the second layer": {"r²SCAN+rVV10": -0.229, "r²SCAN": -0.223, "PBEsol": -0.208, "LDA": -0.214, "one-shot HSE06": -0.232, "methods_agree_on_the_sign": "yes"}}, "about_the_edges": "Against the vacuum beside each face. The film's own edges are its last filled and first empty levels, wherever in the film they lie.", "the_undoped_film's_own_edges_eV": {"r²SCAN+rVV10": {"top": {"ionisation_energy": 7.62, "electron_affinity": 5.25}, "bottom": {"ionisation_energy": 7.62, "electron_affinity": 5.26}, "gap": 2.36}, "one-shot HSE06": {"top": {"ionisation_energy": 8.31, "electron_affinity": 4.34}, "bottom": {"ionisation_energy": 8.31, "electron_affinity": 4.35}, "gap": 3.97}}, "about_the_sites": "Coordinations are Hoppe's effective ones, with their weighted bond lengths, and charges are Bader's. A vacancy's place is the undoped film's O site that is left over when the others are paired with the doped film's anions. Those often move so that two or more sites share the vacancy, and another of them, a few Å away, could then as well have been given.", "with_the_dopants": {"in the top layer": {"search": "PET-MAD relaxed 934 starts, of which 0 left the phase, and r²SCAN+rVV10 relaxed 2. Of PET-MAD's starts, 5 came from the forms that like dopants or hosts take. The others ended +0.20 eV from this one.", "r²SCAN+rVV10_change_in_the_bonds_far_from_them_A": 0.03, "that_change_in_each_layer_from_the_top_A": [1.09, 0.28, 0.1, 0.05, 0.03, 0.01], "solution_energy_eV_per_Lu": {"r²SCAN+rVV10": 0.597, "r²SCAN": 0.587, "PBEsol": 0.548, "LDA": 0.551, "one-shot HSE06": 0.523, "methods_agree_on_the_sign": "yes"}, "change_from_the_undoped_film_in_the_top's_vacuum_over_the_bottom's_eV": {"r²SCAN+rVV10": -0.55, "r²SCAN": -0.55, "PBEsol": -0.53, "LDA": -0.52}, "the_film's_own_edges_eV": {"r²SCAN+rVV10": {"top": {"ionisation_energy": 7.05, "electron_affinity": 4.77}, "bottom": {"ionisation_energy": 7.59, "electron_affinity": 5.31}, "gap": 2.28}, "one-shot HSE06": {"top": {"ionisation_energy": 7.74, "electron_affinity": 3.85}, "bottom": {"ionisation_energy": 8.28, "electron_affinity": 4.4}, "gap": 3.89}}, "r²SCAN+rVV10_sites": [{"what": "Lu", "depth_under_the_top_layer_A": -0.24, "coordination": 5.6, "bond_A": 2.202, "bader_charge_e": 2.13}, {"what": "Lu", "depth_under_the_top_layer_A": 0.07, "distances_to_those_before_A": [3.16], "coordination": 6.8, "bond_A": 2.285, "bader_charge_e": 2.16}, {"what": "O vacancy", "depth_under_the_top_layer_A": 0.09, "distances_to_those_before_A": [3.3, 1.46]}]}, "in the second layer": {"search": "PET-MAD relaxed 1088 starts, of which 0 left the phase, and r²SCAN+rVV10 relaxed 1. Of PET-MAD's starts, 5 came from the forms that like dopants or hosts take.", "r²SCAN+rVV10_change_in_the_bonds_far_from_them_A": 0.02, "that_change_in_each_layer_from_the_top_A": [0.22, 1.04, 0.19, 0.05, 0.01, 0.01], "solution_energy_eV_per_Lu": {"r²SCAN+rVV10": 0.839, "r²SCAN": 0.739, "PBEsol": 0.616, "LDA": 0.762, "one-shot HSE06": 0.627, "methods_agree_on_the_sign": "yes"}, "change_from_the_undoped_film_in_the_top's_vacuum_over_the_bottom's_eV": {"r²SCAN+rVV10": 0.27, "r²SCAN": 0.27, "PBEsol": 0.31, "LDA": 0.31}, "the_film's_own_edges_eV": {"r²SCAN+rVV10": {"top": {"ionisation_energy": 7.93, "electron_affinity": 5.52}, "bottom": {"ionisation_energy": 7.67, "electron_affinity": 5.25}, "gap": 2.41}, "one-shot HSE06": {"top": {"ionisation_energy": 8.62, "electron_affinity": 4.6}, "bottom": {"ionisation_energy": 8.36, "electron_affinity": 4.33}, "gap": 4.02}}, "r²SCAN+rVV10_sites": [{"what": "Lu", "depth_under_the_top_layer_A": 2.34, "coordination": 6.6, "bond_A": 2.246, "bader_charge_e": 2.11}, {"what": "Lu", "depth_under_the_top_layer_A": 4.72, "distances_to_those_before_A": [4.0], "coordination": 6.7, "bond_A": 2.247, "bader_charge_e": 2.15}, {"what": "O vacancy", "depth_under_the_top_layer_A": 3.7, "distances_to_those_before_A": [3.11, 1.11]}]}, "in the middle": {"search": "PET-MAD relaxed 1029 starts, of which 1 left the phase, and r²SCAN+rVV10 relaxed 4. Of PET-MAD's starts, 7 came from the forms that like dopants or hosts take. The others ended +0.31, +0.54 and +0.54 eV from this one.", "r²SCAN+rVV10_change_in_the_bonds_far_from_them_A": 0.02, "that_change_in_each_layer_from_the_top_A": [0.03, 0.17, 1.03, 0.19, 0.03, 0.01], "solution_energy_eV_per_Lu": {"r²SCAN+rVV10": 1.068, "r²SCAN": 0.962, "PBEsol": 0.824, "LDA": 0.976, "one-shot HSE06": 0.858, "methods_agree_on_the_sign": "yes"}, "change_from_the_undoped_film_in_the_top's_vacuum_over_the_bottom's_eV": {"r²SCAN+rVV10": -0.6, "r²SCAN": -0.61, "PBEsol": -0.63, "LDA": -0.63}, "the_film's_own_edges_eV": {"r²SCAN+rVV10": {"top": {"ionisation_energy": 7.2, "electron_affinity": 5.19}, "bottom": {"ionisation_energy": 7.8, "electron_affinity": 5.79}, "gap": 2.01}, "one-shot HSE06": {"top": {"ionisation_energy": 7.9, "electron_affinity": 4.28}, "bottom": {"ionisation_energy": 8.5, "electron_affinity": 4.88}, "gap": 3.62}}, "r²SCAN+rVV10_sites": [{"what": "Lu", "depth_under_the_top_layer_A": 8.02, "coordination": 6.6, "bond_A": 2.241, "bader_charge_e": 2.11}, {"what": "Lu", "depth_under_the_top_layer_A": 5.74, "distances_to_those_before_A": [4.07], "coordination": 6.6, "bond_A": 2.244, "bader_charge_e": 2.14}, {"what": "O vacancy", "depth_under_the_top_layer_A": 6.93, "distances_to_those_before_A": [2.9, 1.4]}]}}, "r²SCAN+rVV10_structure_with_the_dopants_in_the_top_layer": {"cell_A": [[5.901, 0.0, 0.0], [0.0, 6.483, 0.0], [0.0, 0.0, 33.0]], "fractional_positions": {"O": "0.3325 0.0149 0.7877; 0.7731 0.0738 0.7844; 0.7765 0.5097 0.7655; 0.3192 0.5764 0.7649; 0.1371 0.2552 0.7348; 0.9725 0.8265 0.7304; 0.5210 0.0012 0.7110; 0.5195 0.4564 0.6871; 0.0115 0.4976 0.6826; 0.2664 0.7851 0.6501; 0.7583 0.7856 0.6490; 0.7761 0.1694 0.6489; 0.2536 0.1701 0.6484; 0.5130 0.4786 0.6082; 0.0181 0.4778 0.6067; 0.0152 0.9712 0.5865; 0.5144 0.9790 0.5858; 0.7657 0.2796 0.5479; 0.7647 0.6735 0.5476; 0.2650 0.2792 0.5476; 0.2659 0.6738 0.5474; 0.0147 0.9774 0.5096; 0.5157 0.9765 0.5093; 0.5155 0.4767 0.4879; 0.0153 0.4770 0.4875; 0.2658 0.1710 0.4490; 0.2659 0.7832 0.4490; 0.7645 0.1711 0.4490; 0.7646 0.7832 0.4489; 0.5152 0.4771 0.4105; 0.0153 0.4770 0.4103; 0.5152 0.9778 0.3890; 0.0153 0.9778 0.3889; 0.7652 0.6764 0.3499; 0.2653 0.6764 0.3499; 0.7653 0.2791 0.3497; 0.2654 0.2791 0.3497; 0.0153 0.9779 0.3117; 0.5153 0.9779 0.3117; 0.5153 0.4791 0.2896; 0.0152 0.4791 0.2896; 0.7654 0.1676 0.2473; 0.2652 0.1676 0.2473; 0.2651 0.7914 0.2471; 0.7654 0.7914 0.2471; 0.0154 0.4793 0.2123; 0.5154 0.4793 0.2123", "Ti": "0.0562 0.0372 0.7641; 0.0446 0.5425 0.7390; 0.5137 0.9848 0.6571; 0.7435 0.4748 0.6496; 0.2531 0.4727 0.6431; 0.0130 0.9668 0.6415; 0.7549 0.9772 0.5492; 0.2743 0.9772 0.5488; 0.0138 0.4769 0.5462; 0.5146 0.4777 0.5456; 0.0151 0.9771 0.4536; 0.5152 0.9774 0.4506; 0.7657 0.4772 0.4468; 0.2643 0.4772 0.4468; 0.7667 0.9763 0.3539; 0.2639 0.9763 0.3539; 0.5153 0.4768 0.3450; 0.0153 0.4768 0.3449; 0.5153 0.9795 0.2575; 0.0153 0.9795 0.2573; 0.7654 0.4797 0.2444; 0.2655 0.4797 0.2444", "Lu": "0.5894 0.8050 0.7615; 0.5044 0.2832 0.7520"}}, "notes_on_the_results": {"doubts": ["PET-MAD hasn't shown that the film with the dopants in the second layer returns to its phase with the host's own atoms put back, so its values may include a lasting rearrangement of the host.", "PET-MAD hasn't shown that the film with the dopants in the middle returns to its phase with the host's own atoms put back, so its values may include a lasting rearrangement of the host."]}, "run_times": ["a crystal's r²SCAN+rVV10 relaxation in VASP, with steps from PET-MAD, 2 runs (6 atoms): 218 to 370 s each on 8 vCPUs (AMD EPYC, Intel Xeon).", "a search of the faces with the learned potential PET-MAD, 4 runs (36 to 72 atoms): 146 to 462 s each on 16 vCPUs (AMD EPYC).", "a film's r²SCAN+rVV10 relaxation in VASP, with steps from PET-MAD, 24 runs (36 to 72 atoms): 782 to 9,854 s each on 16 vCPUs (AMD EPYC, Intel Xeon).", "a crystal's r²SCAN+rVV10 relaxation in VASP, with steps from PET-MAD, 2 runs (12 to 24 atoms): 394 to 976 s each on 16 vCPUs (AMD EPYC, Intel Xeon).", "a search of the dopants' sites with the learned potential PET-MAD, 12 runs (71 atoms): 241 to 662 s each on 32 vCPUs (AMD EPYC, Intel Xeon).", "a search of the dopants' sites with the learned potential PET-MAD, 5 runs (71 atoms): 31 to 110 s each on 8 vCPUs (AMD EPYC, Intel Xeon).", "a film's single points in VASP, in r²SCAN+rVV10, r²SCAN, PBEsol and the LDA, with Bader's charges by critic2, 4 runs (71 to 72 atoms): 1,647 to 3,639 s each on 16 vCPUs (AMD EPYC, Intel Xeon).", "a film's one-shot HSE06 single point in VASP, after one in r²SCAN+rVV10, 4 runs (71 to 72 atoms): 2,162 to 2,709 s each on 16 vCPUs (AMD EPYC, Intel Xeon).", "a crystal's single points in VASP, in r²SCAN+rVV10, r²SCAN, PBEsol and the LDA, with Bader's charges by critic2, 2 runs (6 to 12 atoms): 165 to 170 s each on 8 vCPUs (AMD EPYC).", "a crystal's one-shot HSE06 single point in VASP, after one in r²SCAN+rVV10, 2 runs (6 to 12 atoms): 175 to 351 s each on 8 vCPUs (AMD EPYC).", "a crystal's r²SCAN+rVV10 relaxation in VASP, with steps from PET-MAD (40 atoms): 1,282 s on 32 vCPUs (Intel Xeon).", "a crystal's single points in VASP, in r²SCAN+rVV10, r²SCAN, PBEsol and the LDA, with Bader's charges by critic2 (40 atoms): 1,402 s on 32 vCPUs (Intel Xeon).", "a crystal's one-shot HSE06 single point in VASP, after one in r²SCAN+rVV10 (40 atoms): 975 s on 16 vCPUs (AMD EPYC)."]}